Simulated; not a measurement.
{"formula": "RbTl2UCl8", "space_group": "P2/m", "property": "relaxed structure and formation energy", "method": {"name": "r²SCAN+rVV10", "program": "dft", "known_error": "On compounds of Pa to Cm in our tests, with or without rVV10, it missed over 50 measured formation enthalpies by 0.07 to 0.08 eV per atom and 147 volumes by 2.2% on average. Its competing phases and elements may have used any of our builds. Put on one zero, their energies agreed within 0.13 meV per atom in nine of ten, but about one magnetic run in fifty ended in another state."}, "notes": ["A learned potential took the relaxation's first steps, and DFT finished it. No distortion of lower symmetry was looked for, except any that an order of spins or orbitals brings, so the crystal may be unstable against one.", "The values with spin–orbit coupling rest on a further run, with no atom moved and the spins started along c. All the others leave it out. With Pa to Cm we haven't tested the coupling's effect on the formation energy against measurement, and it can differ much between functionals and between programs.", "The hull is built from a list of measured and predicted phases of these elements, in the same method. Most of those were relaxed by a learned potential and then loosely by DFT, which in a few left the potential's cell as it was.", "In our tests the cohesive energies of Th to Cm missed by up to 1 eV per atom.", "Without spin–orbit coupling, which lowers free atoms of Tl, Pb, Bi and Po, the cohesive energy is too high.", "A label such as Cl1 counts that element's sites, in the structure's order.", "The formation energy is relative to bcc Rb, hcp Tl, α-U and Cl₂ molecules.", "Our list of phases has no other structure of this formula, so none was compared.", "A partly filled 5f shell has several states in r²SCAN, and a calculation can end in one that is up to 0.1 eV per atom above the lowest, with another gap and another ranking of the magnetic orders. In our tests against measurement, r²SCAN bound uranium's fluorides and chlorides too strongly, by 0.06 to 0.24 eV per atom, and most at its highest valences.", "The moments on uranium are the spins alone, without the orbital moment, which opposes the spin and is usually as large or larger. The real moments on uranium, and their order, may be quite different, or they may vanish.", "Uranium has no stable isotope, so this crystal is radioactive.", "r²SCAN+rVV10 can choose the wrong magnetic order, or give one to a crystal that really has none."], "caution": "Some of these results are doubtful; see the notes after them.", "structure": {"cell": {"a": 5.796, "b": 9.689, "c": 7.308, "beta": 106.59}, "sites": [["Rb", "1a", 0, 0, 0], ["Tl", "2l", 0.5, 0.2242, 0.5], ["U", "1b", 0, 0.5, 0], ["Cl", "2m", 0.5729, 0, 0.2611], ["Cl", "2n", 0.4256, 0.5, 0.2091], ["Cl", "4o", 0.0693, 0.3085, 0.7819]], "relaxed_in": "r²SCAN+rVV10", "before_relaxation": {"source": "a calculated one from the Alexandria database", "space_group": "P2/m", "cell": {"a": 6.88, "b": 9.581, "c": 7.529, "beta": 91.89}, "sites": [["Rb", "1a", 0, 0, 0], ["Tl", "2l", 0.5, 0.2278, 0.5], ["U", "1b", 0, 0.5, 0], ["Cl", "2m", 0.3648, 0, 0.276], ["Cl", "2n", 0.3106, 0.5, 0.1861], ["Cl", "4o", 0.1344, 0.3105, 0.7998]]}}, "values": {"formation_energy_eV_per_atom": -1.768, "energy_above_hull_meV_per_atom": 73, "cohesive_energy_eV_per_atom": 3.6, "band_gap_eV": 1.18, "gap_is_direct": false, "least_direct_gap_eV": 1.22, "density_g_per_cm3": 4.29, "volume_Å3_per_atom": 32.78, "magnetic_order": "ferromagnetic", "kind_of_order_is_decided_in_this_method": false, "net_moment_μB_per_formula_unit": 1.0, "formation_energy_with_spin_orbit_eV_per_atom": -1.749, "band_gap_with_spin_orbit_eV": 1.09, "dimensions_of_bonding": 3, "is_polar": false, "nearest_neighbours_Å": {"U–Cl": 2.5, "Tl–Cl": 2.89, "Rb–Cl": 3.32}, "neighbours": {"Rb": "8 Cl (2 at 3.32, 4 at 3.46 and 2 at 3.53 Å)", "Tl": "6 Cl (2 at 2.89, 2 at 3.36 and 2 at 3.45 Å, the nearest two 83° apart) [2 more Cl at 3.75 Å]", "U": "6 Cl (2 at 2.50 and 4 at 2.55 Å) [UCl₆ octahedron, angles 86 to 94°]", "Cl1": "2 Tl at 2.89 Å (97° apart) and 2 Rb at 3.32 and 3.53 Å", "Cl2": "1 U at 2.50 Å and 2 Tl at 3.36 Å", "Cl3": "1 U at 2.55 Å, 1 Tl at 3.45 Å and 1 Rb at 3.46 Å"}, "lowest_mixture_of_other_formulas": [{"formula": "RbUCl6", "space_group": "R-3", "share_of_atoms": 0.667, "formation_energy_eV_per_atom": -2.155, "structure_is_from": "our own calculations"}, {"formula": "TlCl", "space_group": "Pm-3m", "share_of_atoms": 0.333, "formation_energy_eV_per_atom": -1.214, "structure_is_from": "the Materials Project"}], "energy_above_that_mixture_meV_per_atom": 73}, "notes_on_the_results": {"notes": ["Another state ties with parallel spins, which are shown by convention.", "The lowest orders that were compared lie within 1 meV per magnetic atom of each other, so in this method the crystal would order only below about 10 K, if at all, unless other pairs of spins couple more strongly.", "The crystal's relaxation moved far from the starting structure.", "Through its 6 Cl, Tl shares edges with 2 Tl and 2 U. Through its 6 Cl, U shares edges with 4 Tl. That count leaves out Rb.", "The crystal's strongest bonds, judged by their lengths, formed layers before its relaxation, and now form a three-dimensional network. A bond that joins them, Rb–Cl, has shortened from 4.90 to 3.53 Å.", "The magnetic order is undecided, since the lowest states are too close to rank with confidence.", "The band gap runs from the top of the valence bands at a point near k = (0.21, 0, −0.35) in the minority spin to the bottom of the conduction bands at the zone-boundary point k = (0.5, 0, 0) in the other. The least direct gap within one spin lies at the zone-boundary point k = (0.5, 0, −0.5). r²SCAN puts the filled 5f levels of uranium too high and the empty ones too low, so the real gap may be much wider than r²SCAN's, as it was by 1.5 to 2 eV in our tests of three dioxides. Here k is in the reciprocal axes of the conventional cell."]}, "run_times": {"relaxation_and_ground_state": ["The learned potential PET-OMat, first guess at the structure, which DFT may not use (12 atoms): 8 s on 4 vCPUs (AMD EPYC).", "r²SCAN+rVV10 single point, 5 runs (12 atoms): from 12 s (24 k-points, light settings) to 47 s (24 k-points, spin-polarised) on 4 vCPUs (Intel Xeon), summing to 2.4 min.", "r²SCAN+rVV10 single point, 16 runs (spin-polarised): from 11 s (24 atoms, 12 k-points, light settings) to 34 s (24 atoms, 36 k-points, light settings) on 16 vCPUs, summing to 5.0 min.", "r²SCAN+rVV10 relaxation, 2 runs (12 atoms, 24 k-points, spin-polarised): 49 s (2 steps) and 5.0 min (21 steps) on 16 vCPUs (Intel Xeon).", "r²SCAN+rVV10 single point with band energies, 3 runs (12 atoms, spin-polarised): from 13 s (20 k-points, bands at 16 k-points) to 37 s (96 k-points, bands at 49 k-points) on 16 vCPUs (Intel Xeon), summing to 76 s.", "r²SCAN+rVV10+SOC single point with band energies (12 atoms, 20 k-points, bands at 16 k-points): 34 s on 16 vCPUs (Intel Xeon).", "Together these used 3.5 vCPU-hours."]}}